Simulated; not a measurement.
{"formula": "Pt2Si", "space_group": "I4/mmm", "property": "relaxed structure and ground state", "method": {"name": "r²SCAN", "program": "VASP 6.6.1", "in_general": "The crystal is relaxed with density functional theory in VASP, a plane-wave PAW code, using r²SCAN, a meta-GGA functional, with spin. DFT starts from a learned potential's guess (PET-MAD or PET-OMat) where that lies near the starting structure, and from the starting structure too where the guess goes far. A few collinear magnetic orders are tried wherever a moment survives, and the relaxation keeps the starting symmetry unless such an order lowers it. All this is at 0 K, for perfectly ordered crystals, without zero-point energy, spin–orbit coupling, a Hubbard U or long-range dispersion forces. VASP gives the energies, forces and stresses, and our own optimiser moves the atoms and the cell, with the stress corrected for the finite cutoff."}, "values": {"volume_Å3_per_atom": 15.43, "density_g_per_cm3": 15.0, "formation_energy_eV_per_atom": -0.767, "cohesive_energy_eV_per_atom": 6.09, "band_gap_eV": 0.0, "magnetic_order": "none"}, "structure": {"cell": {"a": 3.945, "c": 5.949}, "sites": [["Pt", "4d", 0, 0.5, 0.25], ["Si", "2a", 0, 0, 0]], "relaxed_in": "r²SCAN", "starting_structure": "a measured one from the Crystallography Open Database", "before_relaxation": {"space_group": "I4/mmm", "cell": {"a": 3.948, "c": 5.963}, "sites": [["Pt", "4d", 0, 0.5, 0.25], ["Si", "2a", 0, 0, 0]]}}, "measured": ["Measured at an unlisted temperature: a = 3.948 Å and c = 5.963 Å (Zeitschrift für Metallkunde 69, 524, 1978; COD 1539010). The relaxed volume is 0.4% smaller."], "notes_on_the_results": {"notes": ["Relaxed Pt₂Si: space group I4/mmm, 3 atoms in the primitive cell, 15.43 Å³ per atom, 15.00 g/cm³", "Neighbours: Pt has 4 Si at 2.47 Å and 6 Pt (4 at 2.79 and 2 at 2.97 Å). Si has 8 Pt at 2.47 Å [cube]. The shortest Si–Si distance is 3.95 Å.", "Formation energy: −0.767 eV per atom, from fcc Pt (space group Fm-3m) and Si (space group Fd-3m).", "Cohesive energy: 6.09 eV per atom, from free atoms. The elements' own are Pt 5.65, Si 4.67. These all leave out spin–orbit coupling, which usually lowers a free atom's energy more than a bound one's, and so would probably lower the crystal's cohesive energy by up to about 0.36 eV per atom.", "Magnetism: no moments. No lower state came from starting with parallel spins.", "Band gap (r²SCAN): none, so it is a metal. The density of states at the Fermi level, averaged over about 0.1 eV, is 0.23 per eV per atom."]}, "run_times": {"this_calculation": ["VASP, r²SCAN single point, 3 runs (3 atoms, light settings): from 24 s (8×8×8 k-mesh) to 48 s (8×8×8 k-mesh, spin-polarised) on 4 vCPUs (AMD EPYC), summing to 97 s.", "The learned potential PET-OMat, finite-difference Hessian to precondition DFT's relaxation, 2 runs (3 atoms): 7 to 9 s each on 4 vCPUs.", "VASP, r²SCAN relaxation (3 atoms, 432 k-points, 4 steps): 1.9 min on 4 vCPUs (AMD EPYC).", "VASP, r²SCAN relaxation (3 atoms, 2,400 k-points, 3 steps): 74 s on 16 vCPUs (Intel Xeon).", "VASP, r²SCAN single point with band energies (3 atoms, 10×10×10 k-mesh, bands at 215 k-points): 75 s on 4 vCPUs (AMD EPYC).", "Together these used 40 vCPU-minutes."]}}